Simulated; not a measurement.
{"material": "amorphous SiO₂/largely crystalline HfO₂ with an oxide layer of 75% Ga and 25% W", "family": "dipole layers between amorphous silica and largely crystalline hafnia", "design": {"dopant": "W", "codopant": "Ga", "share": 75}, "added_cations_1e14_per_cm2": {"Ga": 5.44, "W": 1.81}, "method": "Learned potentials made this structure. NEP89 quenched the two films, and PET-MAD relaxed them, and then, with every mass set to 25 u, melted the middle of the stack at 5000 K, held it at 3200 K for 4.5 ps, cooled it to 1400 K in 9 ps and then to 100 K, and relaxed it. r²SCAN at 500 eV (PAW, Γ point, dipole correction) then relaxed it for up to 12 steps, towards 0.12 eV/Å. Atoms tagged 0 stayed where the potentials put them, and those tagged 2 moved as one body. The undoped stacks' and crystalline oxides' values were calculated beforehand in the DFT code, with the same PAW files. A threshold shift is the vacuum step of a blank, which is the same stack with a layer of HfO₂, less this stack's.", "check_against_measurements": "This method missed its check: for six elements, differences between mean shifts were 0.32 V off, where 0.25 was allowed and predicting no change gives 0.44. That supports a large change's direction, and not its size. The other quantities are unchecked. No measured shift was compared for Ga. No measured shift was compared for W.", "limits": "There is no silicon channel, gate metal or fixed charge, and the layer was put at the interface by hand. The potentials have no explicit long-range electrostatics. PET-MAD's energies favour large dipoles more than r²SCAN's do, so it probably exaggerates differences between layers. The slab's free faces can set its gap. The melt's height is fixed by an assumed volume for each oxide, which the added thickness mostly repeats.", "note": "This is one small glass. Its step scatters from glass to glass by 0.6 to 1.2 V, depending on the layer, so only the mean of many is a prediction. A state's shares are as the DFT code divides it among the atoms, and another division would give other shares.", "zero_of_the_shifts": "The blank only adds HfO₂ to HfO₂, which should shift nothing, yet its vacuum step lies 0.26 ± 0.05 V from that of the stack with no layer, for an unknown cause. So the zero of these shifts is unsure by about that much, and those from the blank were mostly more negative than the measured ones.", "threshold_shift_of_all_cells_V": {"mean": 0.185, "standard_error": 0.071, "cells": 127, "mean_from_the_stack_with_no_layer": 0.453}, "r2SCAN": {"vacuum_step_hafnia_less_silica_eV": -1.538, "slab_gap_eV": 3.626, "highest_filled_state_shares": {"O": 0.95, "Si": 0.0, "Hf": 0.05, "Ga": 0.0, "W": 0.0}, "lowest_empty_state_shares": {"O": 0.38, "Si": 0.01, "Hf": 0.04, "Ga": 0.02, "W": 0.55}, "threshold_shift_V": -0.284, "largest_force_left_eV_per_angstrom": 0.068, "dopants": {"Ga": {"effective_coordination_number": 4.22, "oxygen_bond_angstrom": 1.871, "share_of_its_oxygens_on_Si": 0.19, "share_of_its_oxygens_on_Hf": 0.44}, "W": {"effective_coordination_number": 4.19, "oxygen_bond_angstrom": 1.818, "share_of_its_oxygens_on_Si": 0.11, "share_of_its_oxygens_on_Hf": 0.44}}, "Si_O_Si_bridges": 46, "oxygens_on_one_Si": 4, "O_O_bonds": 0}, "structure_from_the_learned_potentials": {"cell_angstrom": [10.5, 10.5, 29.0], "elements": "O O Si O O O O O O Si Si Si Si O O Si O Si O O O Si Si O O Si O O Si O O O O Si O Si Si O O Si O O O O O O O O Si O O O Si O O O O Si Si Si Si O Si Si O O O O O Si O O Hf O O Hf O Hf Hf O O O Hf Hf O O Hf O Hf O Hf O O O Hf O Hf O O O O O Hf O O O O O O O O O O O O O O O O Hf O O Hf Hf O O O Hf O O Hf Hf O O O Hf O O Hf Hf O Hf Hf Hf O O Ga O O W O W Ga O Ga O Ga O O Ga O Ga O O O O O", "tags": "11001001010010001110111011101010100111100110100101100101011000010011101021212121212121112222221211111221222211121111211111121122221122221221212211111111111111111111111", "positions_angstrom": [[10.289, 2.407, 12.388], [4.383, 8.647, 9.805], [0.344, 5.976, 6.14], [9.718, 9.804, 5.329], [5.346, 1.88, 10.106], [4.152, 6.838, 7.827], [7.251, 0.693, 5.213], [8.707, 4.348, 11.436], [0.529, 8.757, 7.447], [6.597, 9.322, 12.587], [0.458, 9.596, 8.82], [3.5, 6.407, 6.4], [4.623, 5.017, 11.337], [6.832, 5.11, 6.69], [0.654, 3.058, 7.872], [5.507, 4.121, 6.559], [6.968, 10.418, 9.667], [9.203, 8.383, 11.088], [7.823, 5.444, 9.085], [6.113, 8.684, 7.833], [3.065, 2.077, 8.585], [4.378, 2.838, 9.228], [7.804, 5.481, 10.702], [4.323, 5.068, 5.943], [0.149, 8.364, 11.876], [1.48, 9.231, 11.487], [4.138, 4.523, 12.814], [5.189, 3.599, 8.067], [1.438, 2.003, 8.81], [5.562, 2.706, 5.687], [6.249, 5.229, 11.193], [8.28, 10.356, 7.416], [6.056, 0.279, 12.094], [6.818, 10.139, 8.1], [4.544, 0.043, 5.297], [1.231, 1.858, 11.913], [3.316, 3.463, 13.729], [5.573, 8.182, 12.044], [9.592, 9.098, 9.65], [5.759, 1.071, 5.85], [3.595, 9.379, 7.447], [3.903, 6.423, 11.074], [8.13, 2.825, 13.616], [9.48, 6.137, 7.07], [2.481, 2.433, 12.782], [8.721, 3.647, 7.42], [3.735, 7.748, 5.438], [1.641, 9.252, 9.862], [0.486, 8.895, 5.813], [7.869, 1.93, 11.128], [8.528, 6.904, 11.018], [1.92, 6.02, 6.618], [4.563, 8.34, 8.251], [1.305, 2.335, 10.374], [1.916, 9.595, 5.368], [3.958, 3.993, 10.278], [0.292, 7.362, 5.244], [4.179, 7.988, 11.264], [6.562, 1.043, 10.76], [8.717, 0.44, 5.945], [3.476, 9.358, 5.819], [0.119, 4.393, 5.661], [10.071, 3.192, 6.656], [8.743, 2.87, 12.131], [9.642, 1.796, 5.943], [0.574, 0.648, 8.443], [2.864, 8.591, 11.997], [1.288, 0.248, 12.017], [4.365, 2.883, 14.787], [8.234, 5.179, 7.557], [8.111, 9.202, 11.963], [5.866, 0.78, 7.446], [6.606, 5.963, 22.26], [8.478, 5.671, 18.112], [4.857, 7.076, 21.969], [6.632, 7.041, 18.502], [6.605, 4.59, 23.732], [4.83, 4.306, 19.615], [1.359, 3.299, 23.36], [6.585, 8.473, 20.012], [3.108, 4.59, 23.731], [6.689, 0.471, 20.134], [8.357, 8.55, 23.356], [3.22, 1.564, 18.239], [1.36, 9.805, 21.774], [1.071, 6.554, 15.617], [8.35, 4.302, 19.692], [8.296, 2.925, 18.216], [3.106, 5.963, 22.258], [3.106, 9.84, 23.732], [10.107, 0.716, 22.256], [10.107, 4.593, 23.733], [3.107, 2.149, 23.787], [6.607, 7.399, 23.785], [1.261, 9.694, 19.6], [1.358, 4.554, 21.776], [10.017, 7.103, 18.664], [10.089, 5.683, 20.169], [7.261, 4.103, 15.803], [3.081, 3.166, 19.54], [6.699, 1.443, 16.316], [8.355, 4.554, 21.778], [8.357, 3.299, 23.36], [2.858, 8.423, 19.445], [10.107, 2.151, 23.784], [3.106, 7.399, 23.783], [4.857, 1.828, 21.97], [10.107, 7.402, 23.784], [10.034, 0.514, 20.051], [0.528, 8.537, 17.634], [3.16, 8.17, 16.441], [8.355, 9.804, 21.772], [8.346, 8.188, 18.249], [10.148, 8.457, 20.107], [1.142, 9.384, 14.87], [3.075, 0.417, 20.071], [8.356, 7.079, 21.969], [3.121, 5.694, 20.007], [6.507, 3.186, 19.909], [6.622, 1.7, 18.493], [4.979, 8.147, 18.171], [6.724, 5.702, 20.118], [10.104, 1.875, 18.283], [6.607, 0.714, 22.26], [4.902, 0.434, 18.32], [1.172, 3.394, 17.6], [10.106, 9.842, 23.726], [1.358, 8.549, 23.356], [4.857, 9.801, 21.775], [1.358, 1.831, 21.969], [8.338, 9.608, 19.72], [1.386, 4.424, 19.568], [4.858, 4.552, 21.774], [6.608, 2.149, 23.786], [6.608, 9.84, 23.731], [4.858, 8.547, 23.359], [2.032, 4.109, 14.622], [8.357, 1.83, 21.969], [3.107, 0.714, 22.26], [3.359, 6.876, 18.076], [1.357, 7.079, 21.968], [4.77, 9.481, 19.687], [10.106, 5.965, 22.26], [4.858, 3.298, 23.358], [8.362, 0.421, 18.115], [4.996, 2.933, 17.739], [7.602, 8.163, 15.271], [1.324, 0.726, 18.241], [5.039, 5.681, 18.218], [2.835, 9.663, 15.488], [6.802, 6.93, 16.384], [1.396, 4.907, 16.155], [5.732, 3.024, 15.926], [10.232, 3.22, 19.793], [8.839, 3.16, 15.234], [3.884, 9.74, 14.16], [8.275, 0.514, 16.199], [9.909, 4.543, 15.86], [3.068, 5.214, 16.763], [8.249, 5.649, 16.202], [9.104, 7.036, 15.221], [10.473, 8.287, 15.802], [8.892, 9.446, 15.684], [6.643, 9.172, 14.177], [3.065, 0.754, 16.344], [1.175, 5.926, 18.149], [9.631, 1.77, 16.148]]}, "structure_after_r2SCAN": {"cell_angstrom": [10.5, 10.5, 29.0], "elements": "O O Si O O O O O O Si Si Si Si O O Si O Si O O O Si Si O O Si O O Si O O O O Si O Si Si O O Si O O O O O O O O Si O O O Si O O O O Si Si Si Si O Si Si O O O O O Si O O Hf O O Hf O Hf Hf O O O Hf Hf O O Hf O Hf O Hf O O O Hf O Hf O O O O O Hf O O O O O O O O O O O O O O O O Hf O O Hf Hf O O O Hf O O Hf Hf O O O Hf O O Hf Hf O Hf Hf Hf O O Ga O O W O W Ga O Ga O Ga O O Ga O Ga O O O O O", "tags": "11001001010010001110111011101010100111100110100101100101011000010011101021212121212121112222221211111221222211121111211111121122221122221221212211111111111111111111111", "positions_angstrom": [[10.261, 2.424, 12.372], [4.393, 8.667, 9.804], [0.344, 5.976, 6.14], [9.718, 9.804, 5.329], [5.351, 1.923, 10.08], [4.152, 6.838, 7.827], [7.251, 0.693, 5.213], [8.742, 4.405, 11.402], [0.529, 8.757, 7.447], [6.583, 9.439, 12.584], [0.458, 9.596, 8.82], [3.5, 6.407, 6.4], [4.636, 5.054, 11.326], [6.832, 5.11, 6.69], [0.654, 3.058, 7.872], [5.507, 4.121, 6.559], [6.972, 10.44, 9.663], [9.19, 8.434, 11.104], [7.825, 5.476, 9.078], [6.113, 8.684, 7.833], [3.058, 2.092, 8.598], [4.363, 2.869, 9.228], [7.811, 5.527, 10.692], [4.323, 5.068, 5.943], [0.138, 8.413, 11.888], [1.478, 9.264, 11.487], [4.143, 4.559, 12.796], [5.189, 3.599, 8.067], [1.431, 2.008, 8.811], [5.562, 2.706, 5.687], [6.266, 5.25, 11.198], [8.28, 10.356, 7.416], [6.06, 0.381, 12.064], [6.818, 10.139, 8.1], [4.544, 0.043, 5.297], [1.212, 1.898, 11.906], [3.247, 3.575, 13.717], [5.568, 8.277, 12.074], [9.587, 9.127, 9.658], [5.759, 1.071, 5.85], [3.595, 9.379, 7.447], [3.94, 6.473, 11.094], [8.1, 2.922, 13.566], [9.48, 6.137, 7.07], [2.419, 2.51, 12.809], [8.721, 3.647, 7.42], [3.735, 7.748, 5.438], [1.637, 9.246, 9.862], [0.486, 8.895, 5.813], [7.882, 1.993, 11.07], [8.502, 6.961, 11.022], [1.92, 6.02, 6.618], [4.563, 8.34, 8.251], [1.288, 2.369, 10.368], [1.916, 9.595, 5.368], [3.959, 4.041, 10.266], [0.292, 7.362, 5.244], [4.189, 8.041, 11.277], [6.574, 1.104, 10.718], [8.717, 0.44, 5.945], [3.476, 9.358, 5.819], [0.119, 4.393, 5.661], [10.071, 3.192, 6.656], [8.738, 2.928, 12.09], [9.642, 1.796, 5.943], [0.574, 0.648, 8.443], [2.862, 8.625, 12.002], [1.304, 0.29, 11.994], [4.258, 3.008, 14.819], [8.234, 5.179, 7.557], [8.106, 9.26, 11.989], [5.866, 0.78, 7.446], [6.561, 6.282, 22.174], [8.445, 5.948, 18.032], [4.812, 7.396, 21.882], [6.572, 7.335, 18.422], [6.56, 4.909, 23.646], [4.771, 4.599, 19.533], [1.314, 3.619, 23.274], [6.526, 8.786, 19.92], [3.063, 4.91, 23.644], [6.664, 0.792, 20.059], [8.312, 8.869, 23.269], [3.172, 1.857, 18.15], [1.315, 10.124, 21.687], [1.025, 6.795, 15.498], [8.305, 4.606, 19.614], [8.251, 3.222, 18.149], [3.061, 6.282, 22.171], [3.062, 10.159, 23.646], [10.062, 1.036, 22.17], [10.062, 4.912, 23.646], [3.062, 2.469, 23.7], [6.562, 7.719, 23.698], [1.214, 10.003, 19.521], [1.314, 4.873, 21.69], [9.973, 7.408, 18.564], [10.048, 6.006, 20.084], [7.206, 4.358, 15.671], [3.026, 3.468, 19.453], [6.665, 1.708, 16.253], [8.31, 4.874, 21.691], [8.312, 3.618, 23.273], [2.8, 8.733, 19.344], [10.062, 2.471, 23.698], [3.061, 7.718, 23.696], [4.812, 2.147, 21.883], [10.062, 7.722, 23.697], [9.976, 0.826, 19.968], [0.508, 8.81, 17.522], [3.144, 8.39, 16.304], [8.31, 10.123, 21.686], [8.293, 8.48, 18.17], [10.108, 8.765, 20.005], [1.112, 9.611, 14.73], [3.027, 0.724, 19.99], [8.312, 7.398, 21.882], [3.064, 6.005, 19.917], [6.454, 3.496, 19.83], [6.581, 2.0, 18.42], [4.916, 8.437, 18.091], [6.688, 6.017, 20.036], [10.061, 2.177, 18.206], [6.562, 1.033, 22.173], [4.86, 0.733, 18.255], [1.135, 3.67, 17.52], [10.061, 10.162, 23.639], [1.313, 8.869, 23.27], [4.812, 10.12, 21.688], [1.314, 2.15, 21.883], [8.283, 9.905, 19.638], [1.333, 4.726, 19.487], [4.813, 4.871, 21.688], [6.563, 2.469, 23.699], [6.563, 10.16, 23.644], [4.812, 8.866, 23.272], [1.985, 4.314, 14.554], [8.312, 2.15, 21.882], [3.062, 1.033, 22.174], [3.309, 7.159, 17.979], [1.312, 7.399, 21.881], [4.702, 9.773, 19.6], [10.061, 6.284, 22.174], [4.813, 3.618, 23.272], [8.31, 0.701, 18.031], [4.954, 3.221, 17.666], [7.584, 8.412, 15.256], [1.273, 1.035, 18.183], [4.988, 5.969, 18.141], [2.799, 9.885, 15.367], [6.76, 7.171, 16.327], [1.355, 5.162, 16.069], [5.69, 3.27, 15.848], [10.185, 3.531, 19.715], [8.794, 3.401, 15.155], [3.86, 10.015, 14.051], [8.241, 0.775, 16.122], [9.848, 4.792, 15.785], [3.02, 5.488, 16.678], [8.205, 5.88, 16.133], [9.07, 7.287, 15.187], [10.445, 8.544, 15.698], [8.876, 9.715, 15.602], [6.594, 9.396, 14.178], [2.994, 0.926, 16.303], [1.108, 6.196, 18.042], [9.591, 2.031, 16.092]]}, "run_times": ["melt and quench of 2 cells with the learned potential PET-MAD, 64 runs (167 atoms): 2,090 to 6,713 s each on 4 vCPUs (AMD EPYC, Intel Xeon).", "r²SCAN relaxation, 127 runs (167 atoms): 114 to 1,337 s each on 16 vCPUs (AMD EPYC, Intel Xeon).", "HSE06 single point, 4 runs (167 atoms): 432 to 1,443 s each on 16 vCPUs (AMD EPYC, Intel Xeon)."]}